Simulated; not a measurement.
{"material": "amorphous Mo₇₈Hf₂₂", "family": "amorphous metals", "design": {"base": "Mo", "second": "Hf", "second_percent": 22, "third": null, "third_percent": 0, "fourth": null, "fourth_percent": 0}, "nominal_atomic_percent": {"Hf": 22.0, "Mo": 78.0}, "method": "One cell of this glass, which learned potentials quenched from the melt and DFT then relaxed. One cell's values scatter about the glass's. So fast a quench leaves more disorder than a real glass has, and the composition may really crystallise or unmix. VASP then calculated the cells in r²SCAN at one k-point, without spin. A cell counts as relaxed if no force is over 0.15 eV/Å. For the moduli, our DFT code relaxed the atoms of this cell further, to a tolerance of 0.01 eV/Å, in r²SCAN at one k-point, at VASP's volume and with spin treated as in VASP. No atom moved by more than 0.02 Å. Our DFT code then relaxed the atoms again under each of six strains, at ±1%. A cell gives no moduli if an atom then moves by over 0.15 Å. One k-point is coarse for a metal, so a finer mesh could move the moduli either way. The moduli are Voigt's averages, an upper bound. Neighbours are counted within the mean of their solid-angle shells, and their means are over the atoms. The mean bond length averages each kind of bond's median. The formation energy is from the elements' crystals and molecules, whose runs had their own cutoff and k-meshes, with no correction.", "check_against_measurements": {"summary": "Against measurements on amorphous metals, this method's mean error, and its root-mean-square error in a change, were: density 3% high and 9% (31 cases); Young's modulus 9% low and 17% (58 cases, and 2 with no value). Over amorphous materials of all sorts, they were 1% high and 2% for 50 bond lengths, and 1% high and 13% for 53 coordination numbers. No formation energy or thermal conductivity was compared. Magnetisations were compared almost only for alloys rich in Fe, Co and Ni. The spins start parallel, so a dilute alloy can keep a moment here and really be no ferromagnet, as Co₄₅Y₅₅ did, with 0.12 T. Moduli for which DFT relaxed the atoms under strain, as here, weren't compared with measurements. In those that were, a learned potential proposed how the atoms shift, which relaxes them less fully, and so gives stiffer values. So this record's method is probably further below measured moduli, on average, than that comparison shows.", "properties": {"density": {"bar": "missed, with an error in a change of 9%, against a bar of 5.5% and 80% for predicting no change", "least_change_taken_as_resolved": "10%"}, "Young's modulus": {"bar": "unchecked", "least_change_taken_as_resolved": "22%"}}}, "atoms_in_the_cell": {"Hf": 22, "Mo": 78}, "density_g_per_cm3": 10.919, "youngs_modulus_gpa": 118.084, "mean_coordination": 12.84, "mean_bond_length_angstrom": 2.947, "formation_energy_ev_per_atom": 0.194, "bulk_modulus_gpa": 199.236, "shear_modulus_gpa": 42.136, "failures": [], "structure_from_the_learned_potential": {"cubic_cell_side_angstrom": 12.008, "positions_angstrom": {"Hf": [[5.255, 11.929, 4.585], [10.973, 7.705, 2.068], [9.881, 0.773, 1.789], [10.284, 10.395, 3.657], [3.096, 6.141, 11.429], [7.244, 5.076, 5.416], [4.065, 8.467, 1.425], [8.021, 5.351, 8.319], [5.642, 1.655, 10.237], [5.205, 3.408, 7.431], [0.366, 6.576, 4.711], [3.4, 7.227, 4.264], [6.412, 2.507, 4.655], [6.894, 1.795, 1.601], [10.585, 8.488, 10.794], [0.454, 0.298, 8.094], [1.159, 7.437, 9.601], [4.468, 9.491, 6.375], [5.498, 5.33, 9.742], [10.781, 3.013, 8.515], [10.448, 0.019, 10.673], [7.762, 10.297, 6.267]], "Mo": [[6.833, 8.987, 1.02], [9.018, 8.001, 8.081], [7.608, 11.668, 11.982], [2.94, 0.104, 10.069], [0.786, 10.491, 10.401], [0.772, 0.768, 0.758], [6.303, 6.871, 3.146], [7.765, 0.003, 9.209], [9.7, 4.813, 10.879], [6.423, 0.784, 7.056], [8.653, 6.5, 1.16], [5.474, 8.22, 10.766], [2.984, 5.279, 8.523], [10.146, 10.296, 8.311], [5.207, 10.887, 11.432], [0.656, 11.647, 3.393], [8.609, 2.875, 6.472], [5.195, 10.531, 8.899], [5.047, 11.459, 1.848], [7.349, 4.154, 11.561], [2.354, 11.613, 5.669], [2.48, 10.9, 0.922], [4.386, 2.633, 2.601], [11.995, 2.356, 2.88], [10.079, 8.303, 5.491], [11.27, 2.852, 11.96], [2.264, 7.334, 6.904], [2.504, 4.644, 5.986], [3.306, 3.231, 10.145], [11.873, 5.866, 12.005], [8.363, 0.628, 4.53], [0.853, 4.475, 10.159], [10.706, 6.114, 9.09], [4.695, 4.659, 4.586], [11.442, 4.801, 2.445], [11.635, 8.082, 7.427], [9.399, 0.56, 7.346], [9.26, 5.939, 3.719], [3.776, 0.603, 7.618], [7.961, 7.1, 10.734], [7.276, 7.681, 5.819], [2.186, 9.999, 8.099], [0.491, 5.269, 7.46], [4.926, 6.324, 6.71], [1.317, 9.215, 5.359], [1.015, 1.741, 10.474], [11.608, 10.409, 0.96], [3.945, 7.806, 8.787], [1.267, 8.958, 2.814], [1.673, 6.376, 2.01], [1.216, 8.357, 0.267], [6.508, 8.002, 8.288], [4.865, 3.742, 0.215], [2.002, 2.711, 8.017], [2.613, 1.048, 3.059], [11.501, 3.916, 5.257], [7.909, 9.707, 10.113], [3.619, 1.343, 0.331], [1.877, 3.57, 0.874], [9.209, 9.721, 0.9], [7.571, 11.022, 2.769], [6.78, 4.473, 2.475], [8.371, 8.441, 3.405], [1.104, 1.86, 5.548], [9.13, 3.203, 3.904], [5.975, 6.288, 0.491], [2.068, 4.015, 3.537], [5.763, 9.259, 3.783], [4.062, 5.4, 2.082], [3.122, 9.331, 10.703], [8.705, 2.047, 11.244], [3.28, 10.234, 3.612], [9.972, 5.676, 6.309], [9.331, 3.783, 1.452], [10.699, 1.176, 5.124], [11.492, 10.854, 6.101], [3.687, 2.176, 5.38], [7.9, 2.645, 8.911]]}}, "structure_relaxed_by_dft": {"cubic_cell_side_angstrom": 12.017, "positions_angstrom": {"Hf": [[5.297, 11.882, 4.661], [10.982, 7.723, 2.042], [9.893, 0.769, 1.824], [10.318, 10.352, 3.672], [3.128, 6.148, 11.444], [7.27, 5.058, 5.349], [4.07, 8.471, 1.464], [8.031, 5.366, 8.31], [5.658, 1.712, 10.267], [5.273, 3.404, 7.386], [0.335, 6.565, 4.677], [3.377, 7.275, 4.275], [6.396, 2.442, 4.606], [6.929, 1.75, 1.622], [10.644, 8.516, 10.79], [0.398, 0.366, 8.031], [1.169, 7.43, 9.547], [4.43, 9.514, 6.404], [5.527, 5.303, 9.76], [10.781, 3.046, 8.534], [10.463, 0.027, 10.745], [7.735, 10.266, 6.38]], "Mo": [[6.848, 8.952, 1.086], [9.104, 8.05, 8.073], [7.646, 11.67, 11.985], [2.967, 0.08, 10.014], [0.806, 10.496, 10.343], [0.788, 0.804, 0.79], [6.255, 6.869, 3.249], [7.685, 11.959, 9.289], [9.841, 4.863, 11.069], [6.405, 0.748, 7.092], [8.7, 6.49, 1.182], [5.477, 8.26, 10.825], [3.058, 5.295, 8.474], [10.173, 10.398, 8.498], [5.224, 10.938, 11.489], [0.634, 11.697, 3.394], [8.572, 2.885, 6.487], [5.208, 10.548, 8.932], [5.041, 11.458, 1.918], [7.412, 4.201, 11.551], [2.23, 11.69, 5.785], [2.473, 10.927, 0.915], [4.388, 2.591, 2.523], [11.99, 2.437, 2.862], [10.053, 8.161, 5.358], [11.294, 2.839, 11.941], [2.222, 7.382, 6.855], [2.553, 4.733, 5.938], [3.313, 3.227, 10.07], [12.001, 5.986, 11.887], [8.434, 0.514, 4.641], [0.925, 4.468, 10.106], [10.725, 6.096, 9.083], [4.644, 4.625, 4.589], [11.402, 4.849, 2.232], [11.613, 8.083, 7.381], [9.375, 0.625, 7.432], [9.316, 5.871, 3.694], [3.855, 0.605, 7.695], [7.985, 7.079, 10.77], [7.323, 7.623, 5.87], [2.172, 10.072, 8.101], [0.537, 5.235, 7.414], [5.066, 6.378, 6.758], [1.23, 9.279, 5.351], [1.024, 1.715, 10.443], [11.63, 10.44, 0.986], [3.945, 7.816, 8.78], [1.262, 8.959, 2.822], [1.663, 6.341, 2.031], [1.239, 8.384, 0.26], [6.531, 8.018, 8.365], [4.889, 3.731, 0.197], [2.088, 2.701, 7.908], [2.564, 1.087, 3.094], [11.424, 3.938, 5.105], [7.986, 9.654, 10.142], [3.61, 1.315, 0.286], [1.909, 3.583, 0.776], [9.224, 9.738, 0.899], [7.586, 11.026, 2.806], [6.742, 4.467, 2.454], [8.355, 8.451, 3.329], [1.051, 2.051, 5.549], [9.1, 3.082, 3.896], [6.008, 6.314, 0.486], [2.036, 4.016, 3.442], [5.748, 9.281, 3.848], [4.071, 5.404, 2.085], [3.125, 9.344, 10.75], [8.73, 2.067, 11.23], [3.209, 10.312, 3.662], [10.005, 5.666, 6.342], [9.225, 3.713, 1.491], [10.762, 1.141, 5.208], [11.189, 10.673, 6.274], [3.64, 2.156, 5.342], [7.82, 2.655, 8.876]]}}, "run_times": ["tight r²SCAN relaxation in our DFT code, 6 runs (100 atoms): 32 to 46 s each on 16 vCPUs (AMD EPYC).", "r²SCAN relaxations in our DFT code at a strain of each sign, 31 runs (100 atoms): 76 to 210 s each on 16 vCPUs (AMD EPYC, Intel Xeon)."]}